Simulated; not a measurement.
{"formula": "BaAl2Si2", "space_group": "P-3m1", "property": "Bader charges", "method": {"name": "r²SCAN, with Bader's analysis of the density", "program": "our DFT code", "known_error": "In our tests on over 100 crystals, our DFT code's and VASP's mean charges of an element differed by 0.01 e in the median, and by about 0.3 e at most, in perchlorates, where our DFT code's match a calculation with all the electrons."}, "notes": ["A Bader charge is not an oxidation state: in a salt it's usually smaller, and in an alloy it also counts how the atoms share the space.", "Our own script averages the atoms' charges, and gives any maximum of the density on a bond between two like atoms of a non-metal or metalloid to those atoms.", "Electrons between the atoms, as in an electride, count as an atom's unless the density has a maximum there."], "values": {"mean_charges_e": {"Ba": 1.24, "Al": 1.77, "Si": -2.39}, "mean_basin_volumes_Å3": {"Ba": 27.7, "Al": 9.4, "Si": 37.4}}, "structure": {"cell": {"a": 4.24, "c": 7.794}, "sites": [["Ba", "1a", 0, 0, 0], ["Al", "2d", "1/3", "2/3", 0.3797], ["Si", "2d", "1/3", "2/3", 0.7115]], "relaxed_in": "r²SCAN", "starting_structure": "a calculated one from the Alexandria database"}, "ground_state": {"method": "r²SCAN", "program": "our DFT code", "energy_above_hull_meV_per_atom": 29, "magnetic_order": "none"}, "notes_on_the_results": {"notes": ["The remaining notes are on the crystal's structure and ground state.", "The crystal lies 29 meV per atom above another structure of this formula, a measured one (COD 4308097) in space group Pnma."]}, "run_times": {"this_property": ["Our DFT code, r²SCAN single point with Bader charges (5 atoms, 972 k-points): 13 s on 4 vCPUs (Intel Xeon)."]}}